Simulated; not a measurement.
{"formula": "TiAl5", "space_group": "Cmmm", "property": "electric field gradients and quadrupole couplings", "method": {"name": "r²SCAN", "program": "dft", "known_error": "In our tests on 74 crystals, 83 quadrupole couplings of various elements lay typically 10% from the measured ones, and within 25% four times in five, though small ones can be far off."}, "notes": ["The gradients are for atoms at rest. Vzz is the tensor's principal value of largest size. A coupling is the size of eQVzz/h, for the isotope's tabulated quadrupole moment Q (Stone, IAEA, INDC(NDS)-0833, 2021). A site's number counts its element's sites in the structure's order."], "caution": "Some of these results are doubtful; see the notes after them.", "values": {"sites": {"Ti": {"Vzz_1e21_V_per_m2": -1.31, "asymmetry": 0.08, "isotope": "49Ti", "quadrupole_coupling_size_MHz": 7.81, "highest_NQR_line_MHz": 1.67}, "Al1": {"Vzz_1e21_V_per_m2": 2.29, "asymmetry": 0.25, "Vzz_axis": "along b", "isotope": "27Al", "quadrupole_coupling_size_MHz": 8.13, "highest_NQR_line_MHz": 2.41}, "Al2": {"Vzz_1e21_V_per_m2": -0.86, "asymmetry": 0.24, "Vzz_axis": "along a", "isotope": "27Al", "quadrupole_coupling_size_MHz": 3.03, "highest_NQR_line_MHz": 0.899}, "Al3": {"Vzz_1e21_V_per_m2": 0.7, "asymmetry": 0.46, "Vzz_axis": "along a", "isotope": "27Al", "quadrupole_coupling_size_MHz": 2.47, "highest_NQR_line_MHz": 0.714}}}, "structure": {"cell": {"a": 3.926, "b": 12.458, "c": 3.871}, "sites": [["Ti", "2a", 0, 0, 0], ["Al", "2c", 0.5, 0, 0.5], ["Al", "4i", 0, 0.3382, 0], ["Al", "4j", 0, 0.1675, 0.5]], "relaxed_in": "r²SCAN", "starting_structure": "a calculated one from the Alexandria database"}, "ground_state": {"method": "r²SCAN", "program": "dft", "energy_above_hull_meV_per_atom": 79, "magnetic_order": "none"}, "notes_on_the_results": {"notes": ["By Löwdin's projections, Al1's p orbital along the axis of Vzz holds 0.64 electrons, and the two across it 0.79 each on average; Al2's p orbital along the axis of Vzz holds 0.75 electrons, and the two across it 0.70 each on average; Al3's p orbital along the axis of Vzz holds 0.69 electrons, and the two across it 0.75 each on average. These counts move charge from anions to cations, so they compare only between sites with like neighbours, and to about 0.03 electron. In our tests an imbalance of under 0.2 electron followed the gradient poorly.", "At Ti, a coarser mesh of k-points may change the gradient by up to a quarter, or by 0.04 × 10²¹ V/m² where it is small."]}, "run_times": {"this_property": ["r²SCAN single point with electric field gradients (6 atoms, 4,200 k-points): 9 s on 16 vCPUs (AMD EPYC).", "r²SCAN single point with electric field gradients (6 atoms, 1,944 k-points): 13 s on 4 vCPUs (AMD EPYC).", "r²SCAN single point (6 atoms, 972 k-points): 12 s on 4 vCPUs (AMD EPYC).", "Together these used 4.1 vCPU-minutes."]}}